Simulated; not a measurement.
{"formula": "CaHgSn", "space_group": "P6_3/mmc", "property": "Bader charges", "method": {"name": "r²SCAN, with Bader's analysis of the density", "program": "our DFT code", "known_error": "In our tests on over 100 crystals, our DFT code's and VASP's mean charges of an element differed by 0.01 e in the median, and by about 0.3 e at most, in perchlorates, where our DFT code's match a calculation with all the electrons."}, "notes": ["A Bader charge is not an oxidation state: in a salt it's usually smaller, and in an alloy it also counts how the atoms share the space.", "Our own script averages the atoms' charges, and gives any maximum of the density on a bond between two like atoms of a non-metal or metalloid to those atoms.", "Electrons between the atoms, as in an electride, count as an atom's unless the density has a maximum there.", "The values leave out spin–orbit coupling.", "The remaining notes are on the crystal's structure and ground state.", "A real form can lie above another if it is made at high pressure or temperature. DFT can also misrank two forms, as r²SCAN puts rutile above anatase, and hcp Co above bcc."], "values": {"mean_charges_e": {"Ca": 1.43, "Hg": -0.79, "Sn": -0.64}, "mean_basin_volumes_Å3": {"Ca": 15.7, "Hg": 31.8, "Sn": 35.1}}, "structure": {"cell": {"a": 4.793, "c": 8.299}, "sites": [["Ca", "2a", 0, 0, 0], ["Hg", "2c", "1/3", "2/3", 0.25], ["Sn", "2d", "1/3", "2/3", 0.75]], "relaxed_in": "r²SCAN", "starting_structure": "a calculated one from the Materials Project"}, "ground_state": {"method": "r²SCAN", "program": "our DFT code", "energy_above_hull_meV_per_atom": 75, "magnetic_order": "none"}, "notes_on_the_results": {"notes": ["The remaining notes are on the crystal's structure and ground state.", "The crystal lies 75 meV per atom above another structure of this formula, one from the Materials Project in space group P6_3mc."]}, "run_times": {"this_property": ["Our DFT code, r²SCAN single point with Bader charges (6 atoms, 600 k-points): 13 s on 4 vCPUs (AMD EPYC)."]}}